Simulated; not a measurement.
{"material": "amorphous Mo₅₉Nb₂₅Ti₁₆", "nominal_atomic_percent": {"Mo": 59.0, "Nb": 25.0, "Ti": 16.0}, "how_its_cells_were_made": "The learned potential PET-MAD-S 1.6 cooled 6 melts of about 100 atoms (starting temperature 2000 to 2300 K) at 46 to 160 K/ps, with its pressure corrected to DFT's, to 45% of their starting temperature, and then to 300 K in a few ps. VASP, in r²SCAN at one k-point, without spin, then relaxed each glass's atoms and volume at 0 K. So fast a quench leaves more disorder than a real glass has, and the composition may really crystallise or unmix.", "cell": "Number 2 of 5. One cell's values scatter about the glass's.", "atoms_in_the_cell": {"Mo": 60, "Nb": 26, "Ti": 16}, "structure": {"method": "A learned potential's quench, relaxed in r²SCAN by VASP.", "cubic_cell_side_angstrom": 11.97, "positions_angstrom": {"Mo": [[9.05, 1.88, 11.45], [9.51, 2.01, 6.58], [3.9, 0.57, 11.58], [1.36, 5.9, 6.59], [2.3, 0.22, 7.43], [7.16, 0.88, 6.72], [2.61, 2.7, 0.42], [11.84, 6.41, 1.68], [5.38, 5.99, 10.08], [10.64, 6.82, 11.24], [9.91, 4.58, 0.31], [6.57, 8.97, 1.18], [2.68, 1.55, 4.77], [3.27, 3.26, 2.86], [7.88, 4.2, 1.77], [4.57, 7.5, 0.26], [0.24, 9.54, 0.21], [8.02, 1.05, 1.81], [1.38, 0.15, 0.2], [11.02, 9.06, 2.5], [5.1, 10.43, 10.81], [10.46, 11.95, 3.71], [4.71, 2.97, 10.25], [10.78, 4.38, 6.3], [11.46, 8.17, 6.98], [5.12, 4.62, 0.59], [9.19, 9.3, 8.89], [11.88, 10.8, 8.24], [11.13, 11.34, 10.55], [3.01, 5.2, 10.81], [4.35, 2.27, 7.23], [1.58, 2.96, 6.64], [0.65, 4.11, 8.76], [5.86, 4.7, 8.05], [3.79, 8.15, 9.83], [4.55, 8.63, 5.48], [10.17, 2.31, 2.03], [8.43, 4.77, 7.29], [1.85, 7.93, 2.18], [1.47, 6.78, 8.99], [11.61, 8.69, 9.7], [6.7, 3.43, 6.0], [9.55, 9.11, 4.56], [3.29, 4.51, 8.37], [7.28, 2.43, 8.68], [8.15, 11.03, 11.38], [6.36, 7.64, 7.96], [6.16, 6.32, 5.72], [4.39, 9.87, 7.99], [10.41, 4.74, 3.19], [0.01, 9.91, 5.27], [3.96, 9.04, 2.93], [0.22, 0.39, 5.55], [3.57, 6.19, 4.18], [3.92, 4.13, 5.64], [3.85, 6.76, 7.07], [3.44, 0.29, 2.58], [5.47, 2.26, 1.29], [7.16, 8.39, 3.99], [8.49, 10.28, 2.19]], "Nb": [[10.8, 6.12, 8.36], [8.87, 7.5, 6.67], [7.44, 6.44, 0.15], [7.89, 11.63, 4.43], [9.11, 7.22, 2.16], [7.04, 9.6, 6.27], [11.64, 1.69, 8.04], [1.99, 8.98, 7.48], [9.26, 0.54, 9.08], [1.2, 10.56, 2.73], [2.13, 1.97, 9.64], [8.32, 5.71, 4.45], [5.01, 11.67, 6.19], [0.84, 1.31, 2.49], [2.74, 10.72, 5.23], [5.84, 4.26, 3.51], [2.79, 5.52, 1.56], [1.27, 4.82, 4.2], [6.75, 8.56, 10.38], [6.94, 10.88, 8.68], [5.86, 6.62, 2.52], [8.52, 2.65, 4.23], [5.92, 11.57, 1.35], [1.79, 8.0, 4.79], [9.69, 10.99, 6.7], [1.68, 7.5, 11.53]], "Ti": [[5.54, 10.65, 3.77], [0.48, 3.82, 1.69], [10.63, 11.65, 1.04], [9.89, 3.69, 9.46], [0.44, 4.85, 11.18], [11.14, 6.85, 4.59], [8.31, 6.42, 9.56], [5.52, 1.66, 4.18], [6.6, 0.99, 10.95], [9.39, 8.96, 11.82], [4.6, 0.47, 8.93], [3.21, 9.97, 0.6], [11.53, 2.63, 4.57], [11.58, 2.15, 11.41], [2.13, 10.66, 9.96], [7.21, 3.92, 10.85]]}}, "density": {"method": "The volume that VASP's r²SCAN gave after the learned potential's quench.", "known_error": "Against 31 measured amorphous metals it was 3% high on average, and its root-mean-square error in a change was 9%.", "g_per_cm3": 8.65}, "resistivity": {"method": "Calculated by the Kubo–Greenwood formula, in r²SCAN without spin, by our plane-wave PAW DFT code, at 500 eV on a shifted 3×3×3 mesh. The formula's delta function is broadened to a half-width of 0.1 eV at 1/e of its height. The conductivity is averaged over the axes. The structure is VASP's relaxed one, with no thermal motion, so the temperature enters only by the Fermi function. Spin–orbit coupling, localisation beyond the cell, and a real sample's impurities, voids and surfaces are left out.", "known_error": "It narrowly missed our bar on 93 measured amorphous metals with under 40% of Mn, Fe and Co. It was about 10% low on average, and the root-mean-square error of the logarithm was 26% (32% among films), against 53% for one constant. By a split made afterwards, the 71 that are based on transition metals give 21% against 28%, with 83% of clearly different pairs in the right order, where our bar is 85%. All ten that measure over 300 µΩ cm came out at 0.4 to 0.7 of that. Only one of the 93 held nitrogen, and none was a boride or phosphide of an early transition metal.", "at_300_k_microohm_cm": 107.0, "at_other_broadenings_microohm_cm": {"0.05 eV": 104.0, "0.2 eV": 105.0, "0.4 eV": 104.0}, "notes_on_the_results": {"cautions": ["Among the checked alloys that were calculated at 100 to 200 µΩ cm, one constant did as well as this method (22%), so a small difference from another such alloy may not be real."]}}, "density_of_states": {"method": "Our sums over the same levels, in r²SCAN without spin, by our plane-wave PAW DFT code, each broadened by exp(−x²/s²) with s = 0.15 eV, and counting both spins.", "known_error": "It wasn't checked against measurements. A measured Sommerfeld coefficient is larger than the bare one, by the electrons' coupling to vibrations and spins.", "at_the_fermi_level_per_ev_and_atom": 0.92}, "run_times": ["r²SCAN ground state and Kubo–Greenwood sums in our DFT code (102 atoms): 399 s on 16 vCPUs (AMD EPYC)."]}